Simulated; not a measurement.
{"formula": "C10H8N6", "space_group": "P2_1/c", "property": "electric field gradients and quadrupole couplings", "method": {"name": "r²SCAN+rVV10", "program": "dft", "known_error": "In our tests on 74 crystals, 83 quadrupole couplings of various elements lay typically 10% from the measured ones, and within 25% four times in five, though small ones can be far off."}, "notes": ["The gradients are for atoms at rest. Vzz is the tensor's principal value of largest size. A coupling is the size of eQVzz/h, for the isotope's tabulated quadrupole moment Q (Stone, IAEA, INDC(NDS)-0833, 2021). A site's number counts its element's sites in the structure's order.", "Our tests had no ²H, and no ¹⁴N in a molecule. Where water or a CH₃, NH₃ or NH₄ group turns, a measured coupling is an average, and can be far smaller.", "The remaining notes are on the crystal's structure and ground state.", "In a crystal of molecules, the gap in r²SCAN+rVV10 was typically 35 to 45% narrower than by G₀W₀ in our tests."], "caution": "Some of these results are doubtful; see the notes after them.", "structure": {"cell": {"a": 6.979, "b": 5.158, "c": 12.932, "beta": 100.56}, "sites": [["C", "4e", 0.0095, 0.1017, 0.4631], ["C", "4e", 0.0732, 0.5839, 0.6526], ["C", "4e", 0.1241, 0.1223, 0.8653], ["C", "4e", 0.3498, 0.7217, 0.0815], ["C", "4e", 0.4377, 0.0138, 0.6313], ["H", "4e", 0.1679, 0.0479, 0.2026], ["H", "4e", 0.2314, 0.0181, 0.831], ["H", "4e", 0.3654, 0.7211, -0.0008], ["H", "4e", 0.4256, 0.6101, 0.6209], ["N", "4e", 0.1456, 0.7409, 0.0898], ["N", "4e", 0.1748, 0.1828, 0.437], ["N", "4e", 0.506, 0.2, 0.6714]], "relaxed_in": "r²SCAN+rVV10", "starting_structure": "a measured one from the Crystallography Open Database"}, "values": {"sites": {"C1": {"Vzz_1e21_V_per_m2": 1.48, "asymmetry": 0.98}, "C2": {"Vzz_1e21_V_per_m2": -2.66, "asymmetry": 0.42}, "C3": {"Vzz_1e21_V_per_m2": -1.85, "asymmetry": 0.31}, "C4": {"Vzz_1e21_V_per_m2": -3.29, "asymmetry": 0.99}, "C5": {"Vzz_1e21_V_per_m2": -3.89, "asymmetry": 0.08}, "H1": {"Vzz_1e21_V_per_m2": 2.94, "asymmetry": 0.1, "isotope": "2H", "quadrupole_coupling_size_MHz": 0.203, "highest_NQR_line_MHz": 0.158}, "H2": {"Vzz_1e21_V_per_m2": 2.87, "asymmetry": 0.09, "isotope": "2H", "quadrupole_coupling_size_MHz": 0.198, "highest_NQR_line_MHz": 0.153}, "H3": {"Vzz_1e21_V_per_m2": 2.63, "asymmetry": 0.08, "isotope": "2H", "quadrupole_coupling_size_MHz": 0.182, "highest_NQR_line_MHz": 0.14}, "H4": {"Vzz_1e21_V_per_m2": 2.54, "asymmetry": 0.09, "isotope": "2H", "quadrupole_coupling_size_MHz": 0.175, "highest_NQR_line_MHz": 0.135}, "N1": {"Vzz_1e21_V_per_m2": -6.46, "asymmetry": 0.32, "Vzz_axis": "at 90° to its shortest bond (to C)", "isotope": "14N", "quadrupole_coupling_size_MHz": 3.19, "highest_NQR_line_MHz": 2.65}, "N2": {"Vzz_1e21_V_per_m2": -7.94, "asymmetry": 0.12, "Vzz_axis": "at 54° to its shortest bond (to C)", "isotope": "14N", "quadrupole_coupling_size_MHz": 3.92, "highest_NQR_line_MHz": 3.06}, "N3": {"Vzz_1e21_V_per_m2": -7.69, "asymmetry": 0.23, "Vzz_axis": "towards a neighbouring C", "isotope": "14N", "quadrupole_coupling_size_MHz": 3.8, "highest_NQR_line_MHz": 3.06}}}, "ground_state": {"method": "r²SCAN+rVV10", "program": "dft", "energy_above_hull_meV_per_atom": 273, "magnetic_order": "none"}, "notes_on_the_results": {"notes": ["By Löwdin's projections, N1's p orbital along the axis of Vzz holds 1.50 electrons, and the two across it 1.18 each on average; N2's p orbital along the axis of Vzz holds 1.58 electrons, and the two across it 1.18 each on average; N3's p orbital along the axis of Vzz holds 1.49 electrons, and the two across it 1.13 each on average. These counts move charge from anions to cations, so they compare only between sites with like neighbours, and to about 0.03 electron. In our tests such counts followed large changes of a gradient, but not always those of about 10%.", "Where the asymmetry is near 1, Vzz's sign and axis say little.", "The remaining notes are on the crystal's structure and ground state.", "Its volume ends 7% smaller than in the measured structure from which it began. The calculation leaves out thermal and zero-point expansion."]}, "run_times": {"this_property": ["r²SCAN+rVV10 single point with electric field gradients (48 atoms, 105 k-points): 13 s on 16 vCPUs (Intel Xeon).", "r²SCAN+rVV10 single point (48 atoms, 105 k-points): 22 s on 16 vCPUs (Intel Xeon).", "Together these used 9.3 vCPU-minutes."]}}